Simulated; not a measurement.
{"formula": "ZnIn2Sn", "space_group": "P4/mmm", "property": "optical response and colour of a metal", "method": {"name": "r²SCAN", "program": "dft", "known_error": "In our tests on 21 metals, its reflectance near 633 nm missed the measured one by 4 percentage points in the median, but by 19 to 28 in copper, TiN and AuAl₂, and in an earlier test by 38 in VN."}, "notes": ["The spectrum is that of independent particles, without local fields or spin–orbit coupling. The free electrons' damping isn't calculated, but taken as 0.1 eV. The transitions between bands are smeared by 0.1 eV, and their lifetimes, which would smooth peaks and dips, are left out.", "A reflectance is a flat surface's at normal incidence, and the colour is that of its mirror reflection in daylight. They and ε are means over polarisations. The film is free-standing and has that mean ε, and the sunlight is AM1.5G. The sphere is far smaller than the wavelength, and a value for a range is a mean over photon energy.", "The lowest plasmon is taken as the first energy at which ε₁ rises through zero with an ε₂ under 2, or under 5 if that zero is sharp. The strongest peak of energy loss can lie far higher. Over 8 eV ε₁ often grazes zero, so the plasmon can be many eV wide, and another zero could have counted. Its energy hasn't been tested against measurement.", "The remaining notes are on the crystal's structure and ground state.", "r²SCAN puts grey tin, the reference for Sn, about 0.1 eV per atom too far below white tin, the metal (against the real difference in Mehl et al., arXiv:2010.07168). So a metal's formation energy can be about 0.1 eV too high for each Sn atom, as our fit to measured intermetallics also finds, with a wide scatter. That changes its energy above the hull only where elemental Sn is a competing phase."], "structure": {"cell": {"a": 3.288, "c": 8.725}, "sites": [["Zn", "1a", 0, 0, 0], ["In", "2h", 0.5, 0.5, 0.2171], ["Sn", "1b", 0, 0, 0.5]], "relaxed_in": "r²SCAN", "starting_structure": "a calculated one from the Alexandria database"}, "values": {"unscreened_plasma_energy_of_free_electrons_eV": 10.3, "least_unscreened_plasma_energy_over_polarisations_eV": 9.27, "polarisation_of_plasmon_and_onset": "across c", "lowest_plasmon_eV": 11.7, "interband_onset_eV": null, "reflectance_percent": {"450 nm": 91, "550 nm": 91, "633 nm": 90, "650 nm": 91}, "permittivity_at_633_nm": {"ε1": -44, "ε2": 16}, "interband_ε2": {"0.5 eV": 101, "0.75 eV": 66, "1 eV": 63, "1.25 eV": 47, "1.5 eV": 34, "2 eV": 14, "3 eV": 4.2, "5 eV": 0.86}, "plasmonic_quality_−ε1/ε2_at_633_nm": 2.7, "colour_CIELAB": {"L*": 96, "a*": 0, "b*": 0, "C*": 0}, "sunlight_absorbed_by_an_opaque_piece_percent": 9, "daylight_through_a_10_nm_film_percent": 12, "width_of_hyperbolic_range_eV": 0.0, "absorption_of_a_small_sphere_in_water_um2_per_um3": {"400 to 700 nm": 3.0, "700 to 1350 nm": 0.79}, "mean_interband_ε2_from_800_to_2500_nm": 60}, "ground_state": {"method": "r²SCAN", "program": "dft", "energy_above_hull_meV_per_atom": 141, "magnetic_order": "none"}, "notes_on_the_results": {"notes": ["The free electrons' plasma energy is 10.30 eV (10.8 across c and 9.3 along c). The plasmon is given for light polarised across c, where the crystal conducts best. With the transitions between bands, the lowest plasmon lies at 11.70 eV, where that polarisation's ε₁ rises through zero and ε₂, with the free electrons' part, is 0.21.", "For light polarised across c, the ε₂ of the transitions between bands is already over 1 at 0.3 eV, the lowest energy that is looked at, so no onset is given. But it falls under 1 higher up. Counting only energies below 5 eV, it stays there longest from 4.64 eV, and that stretch lasts up to 21 eV, as far as is looked. A clear window, in which it stays under 1 just above the plasmon, is looked for only where the plasmon lies under 5 eV.", "The absorption of a small sphere of it in water has no strong, clear peak between 0.5 and 5 eV, but rises to 54 μm² per μm³ by 5 eV. The sphere's plasmon needs ε₁ near −3.5 and a small ε₂."]}, "run_times": {"this_property": ["r²SCAN single point with independent-particle optics (4 atoms, 600 k-points, 300-point k-mesh for the optics, 57 bands, k·p interpolation between the k-points): 38 s on 4 vCPUs (AMD EPYC)."]}}